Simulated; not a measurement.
{"formula": "GeI2", "space_group": "P-3m1", "property": "relaxed structure and ground state", "method": {"name": "PBE", "program": "VASP 6.6.1", "in_general": "The crystal is relaxed with density functional theory in VASP, a plane-wave PAW code, using PBE, a GGA functional, with spin. DFT starts from a learned potential's guess (PET-MAD or PET-OMat) where that lies near the starting structure, and from the starting structure too where the guess goes far. A few collinear magnetic orders are tried wherever a moment survives, and the relaxation keeps the starting symmetry unless such an order lowers it. All this is at 0 K, for perfectly ordered crystals, without zero-point energy, spin–orbit coupling, a Hubbard U or long-range dispersion forces. VASP gives the energies, forces and stresses, and our own optimiser moves the atoms and the cell, with the stress corrected for the finite cutoff.", "caveats": ["Spin–orbit coupling, which is left out, may narrow this gap. In our tests on 207 iodides, pooled over methods from PBE and r²SCAN to hybrids and G₀W₀, it took 0.2 eV off the gap in the median, and up to 0.5."]}, "structure": {"cell": {"a": 4.304, "c": 7.771}, "sites": [["Ge", "1a", 0, 0, 0], ["I", "2d", "1/3", "2/3", 0.2243]], "relaxed_in": "PBE", "starting_structure": "a calculated one from the Materials Cloud three-dimensional crystals database, as copied in the data set Massive Atomic Diversity", "before_relaxation": {"space_group": "P-3m1", "cell": {"a": 4.191, "c": 6.873}, "sites": [["Ge", "1a", 0, 0, 0], ["I", "2d", "1/3", "2/3", 0.252]]}}, "values": {"volume_Å3_per_atom": 41.56, "density_g_per_cm3": 4.35, "formation_energy_eV_per_atom": -0.344, "band_gap_eV": 2.01, "least_direct_gap_eV": 2.33, "magnetic_order": "none"}, "notes_on_the_results": {"notes": ["Relaxed GeI₂: space group P-3m1, 3 atoms in the primitive cell, 41.56 Å³ per atom, 4.35 g/cm³", "Neighbours: Ge has 6 I at 3.04 Å [GeI₆ octahedron]. I has 3 Ge at 3.04 Å.", "The strongest bonds, judged by their lengths, form layers, and the shortest contact between those is I–I at 4.95 Å.", "Formation energy: −0.344 eV per atom, from Ge (space group Fd-3m) and solid I₂ (space group Cmce).", "Magnetism: no moments survive from a start with parallel spins.", "Band gap (PBE): 2.01 eV, indirect, from a point near k = (0.1, 0.09, 0.47) to A. At their nearest, the two edges' k-points lie 0.27 Å⁻¹ apart. The least direct gap is 2.33 eV, at A. Spin–orbit coupling, which is left out, may narrow this gap. In our tests on 207 iodides, pooled over methods from PBE and r²SCAN to hybrids and G₀W₀, it took 0.2 eV off the gap in the median, and up to 0.5. Here k is in the reciprocal axes of the conventional cell."]}, "run_times": {"this_calculation": ["VASP, PBE single point (3 atoms, 75 k-points, spin-polarised, light settings): 12 s on 16 vCPUs (Intel Xeon).", "The learned potential PET-OMat, finite-difference Hessian to precondition DFT's relaxation, 3 runs (3 atoms): 10 to 11 s each on 4 vCPUs (AMD EPYC), summing to 31 s.", "VASP, PBE relaxation, 3 runs (3 atoms): from 19 s (75 k-points, 3 steps) to 60 s (75 k-points, 7 steps) on 16 vCPUs, summing to 2.2 min.", "VASP, PBE single point with band energies (3 atoms, 81 k-points, bands at 213 k-points): 38 s on 16 vCPUs (AMD EPYC).", "Together these used 50 vCPU-minutes."]}}